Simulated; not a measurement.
{"material": "amorphous SiO₂/largely crystalline HfO₂ with an oxide layer of 75% Ba and 25% Cs", "family": "dipole layers between amorphous silica and largely crystalline hafnia", "design": {"dopant": "Ba", "codopant": "Cs", "share": 25}, "added_cations_1e14_per_cm2": {"Ba": 5.44, "Cs": 1.81}, "method": "Learned potentials made this structure. NEP89 quenched the two films, and PET-MAD relaxed them, and then, with every mass set to 25 u, melted the middle of the stack at 5000 K, held it at 3200 K for 4.5 ps, cooled it to 1400 K in 9 ps and then to 100 K, and relaxed it. r²SCAN at 500 eV (PAW, Γ point, dipole correction) then relaxed it for up to 12 steps, towards 0.12 eV/Å. Atoms tagged 0 stayed where the potentials put them, and those tagged 2 moved as one body. The undoped stacks' and crystalline oxides' values were calculated beforehand in the DFT code, with the same PAW files. A threshold shift is the vacuum step of a blank, which is the same stack with a layer of HfO₂, less this stack's.", "check_against_measurements": "This method missed its check: for six elements, differences between mean shifts were 0.32 V off, where 0.25 was allowed and predicting no change gives 0.44. That supports a large change's direction, and not its size. The other quantities are unchecked. No measured shift was compared for Ba. No measured shift was compared for Cs.", "limits": "There is no silicon channel, gate metal or fixed charge, and the layer was put at the interface by hand. The potentials have no explicit long-range electrostatics. PET-MAD's energies favour large dipoles more than r²SCAN's do, so it probably exaggerates differences between layers. The slab's free faces can set its gap. The melt's height is fixed by an assumed volume for each oxide, which the added thickness mostly repeats.", "note": "This is one small glass. Its step scatters from glass to glass by 0.6 to 1.2 V, depending on the layer, so only the mean of many is a prediction. A state's shares are as the DFT code divides it among the atoms, and another division would give other shares.", "zero_of_the_shifts": "The blank only adds HfO₂ to HfO₂, which should shift nothing, yet its vacuum step lies 0.26 ± 0.05 V from that of the stack with no layer, for an unknown cause. So the zero of these shifts is unsure by about that much, and those from the blank were mostly more negative than the measured ones.", "threshold_shift_of_all_cells_V": {"mean": -1.542, "standard_error": 0.089, "cells": 127, "mean_from_the_stack_with_no_layer": -1.273}, "r2SCAN": {"vacuum_step_hafnia_less_silica_eV": -0.577, "slab_gap_eV": 4.02, "highest_filled_state_shares": {"Si": 0.0, "O": 0.91, "Hf": 0.05, "Cs": 0.02, "Ba": 0.01}, "lowest_empty_state_shares": {"Si": 0.05, "O": 0.52, "Hf": 0.13, "Cs": 0.13, "Ba": 0.17}, "threshold_shift_V": -1.728, "largest_force_left_eV_per_angstrom": 0.069, "dopants": {"Ba": {"effective_coordination_number": 5.43, "oxygen_bond_angstrom": 2.684, "share_of_its_oxygens_on_Si": 0.72, "share_of_its_oxygens_on_Hf": 0.34}, "Cs": {"effective_coordination_number": 3.99, "oxygen_bond_angstrom": 3.01, "share_of_its_oxygens_on_Si": 0.8, "share_of_its_oxygens_on_Hf": 0.2}}, "Si_O_Si_bridges": 42, "oxygens_on_one_Si": 12, "O_O_bonds": 0}, "structure_from_the_learned_potentials": {"cell_angstrom": [10.5, 10.5, 30.0], "elements": "Si O Si Si Si O O Si O O Si O O O O O Si O Si O O O O Si O Si Si O O O O Si O O O Si Si Si O O O Si Si Si Si O Si O O O O O O Si O O Si O O O O O O O O O Si O O Si O O Hf Hf O O O O Hf O Hf O O O O O O O Hf O O O O Hf Hf O O O Hf Hf O O Hf Hf O O O Hf O O O O O O O Hf Hf O Hf O O O O O O O O Hf O Hf O Hf Hf O O Hf O Hf O Hf O Hf Hf O O Cs O O Cs Ba Ba O O Ba Ba O Ba O Ba", "tags": "000101000001100001110101011000110100001110110110101011000011010011101011212221211122111211212222122122212211221122212211112211121211211221221111111111111111111", "positions_angstrom": [[4.517, 4.554, 6.314], [3.075, 4.313, 7.008], [4.161, 9.939, 6.332], [7.793, 7.308, 12.38], [8.043, 7.101, 6.397], [4.249, 0.569, 10.36], [4.951, 3.144, 5.658], [3.866, 0.668, 8.812], [1.1, 3.578, 8.675], [8.564, 9.489, 8.763], [5.426, 1.963, 6.675], [9.1, 6.747, 13.2], [7.022, 8.32, 13.451], [9.339, 2.092, 8.403], [1.422, 2.11, 6.567], [8.844, 5.83, 5.801], [1.598, 0.598, 7.148], [7.174, 3.855, 10.523], [5.497, 0.422, 11.393], [8.148, 8.158, 11.05], [9.036, 8.365, 6.459], [4.908, 4.378, 11.776], [6.899, 2.22, 7.241], [8.81, 4.77, 16.909], [2.257, 0.732, 8.626], [6.224, 5.009, 10.954], [8.323, 9.662, 10.386], [7.51, 6.721, 7.895], [4.508, 1.939, 8.029], [8.569, 0.456, 6.506], [3.096, 6.012, 15.037], [9.428, 5.424, 14.134], [5.689, 4.797, 7.421], [6.851, 6.081, 12.032], [2.621, 10.382, 6.112], [6.006, 6.187, 8.194], [9.541, 4.578, 6.516], [8.461, 1.982, 7.022], [9.463, 10.443, 11.136], [5.662, 5.991, 9.753], [8.282, 4.282, 13.82], [9.264, 9.726, 7.296], [4.867, 3.156, 12.872], [3.004, 7.109, 13.861], [1.624, 3.633, 7.122], [2.528, 8.557, 14.628], [3.473, 9.423, 15.685], [5.227, 0.574, 5.86], [2.116, 6.85, 12.586], [0.638, 4.596, 6.257], [7.514, 3.895, 16.291], [5.017, 7.252, 7.473], [3.193, 0.479, 15.822], [5.439, 8.698, 13.561], [9.304, 4.631, 8.15], [4.519, 5.859, 5.324], [5.155, 7.275, 5.846], [0.322, 10.137, 7.34], [4.582, 7.357, 13.399], [5.041, 9.753, 12.403], [6.736, 7.377, 5.462], [8.227, 5.3, 18.318], [4.384, 8.617, 5.425], [4.37, 9.854, 7.971], [0.37, 4.796, 14.03], [10.083, 3.584, 10.61], [7.348, 3.301, 14.732], [8.979, 3.137, 6.0], [5.044, 9.304, 15.019], [10.008, 3.449, 9.035], [5.635, 1.816, 12.217], [10.26, 4.088, 17.178], [3.631, 2.88, 23.156], [1.854, 6.421, 20.509], [8.874, 1.469, 22.671], [3.633, 1.507, 24.631], [1.884, 3.998, 22.854], [1.837, 10.264, 19.0], [0.132, 2.883, 23.152], [7.1, 2.608, 21.052], [5.342, 1.168, 20.525], [7.196, 5.327, 20.781], [5.38, 1.469, 22.67], [3.629, 6.767, 24.602], [8.832, 2.778, 19.126], [0.104, 7.833, 21.046], [7.143, 0.136, 20.547], [1.886, 9.254, 22.842], [5.385, 6.51, 20.512], [3.624, 0.036, 20.77], [7.132, 4.328, 24.675], [1.882, 2.525, 18.957], [3.628, 4.325, 24.676], [0.135, 8.137, 23.122], [5.38, 5.476, 24.24], [8.88, 3.995, 22.86], [5.439, 5.083, 18.97], [3.638, 9.564, 24.66], [8.884, 0.213, 24.248], [0.137, 9.206, 19.515], [5.38, 3.995, 22.864], [0.134, 4.328, 24.669], [7.134, 8.134, 23.127], [3.652, 3.89, 19.123], [0.131, 6.767, 24.594], [5.377, 6.722, 22.648], [3.643, 2.585, 20.932], [8.801, 6.607, 20.531], [5.389, 9.252, 22.845], [1.884, 6.727, 22.644], [0.158, 0.098, 20.952], [3.622, 5.361, 20.654], [7.129, 1.51, 24.632], [0.136, 9.565, 24.66], [0.134, 1.509, 24.622], [8.889, 1.244, 20.532], [3.636, 8.135, 23.124], [7.129, 6.768, 24.603], [7.052, 3.849, 19.44], [3.607, 7.86, 20.893], [5.48, 2.54, 18.985], [10.423, 5.337, 20.444], [8.876, 6.724, 22.645], [7.138, 9.564, 24.666], [9.095, 5.906, 15.727], [1.852, 5.057, 18.922], [9.104, 10.433, 18.954], [1.883, 5.476, 24.233], [8.979, 7.904, 19.006], [7.129, 2.881, 23.157], [0.181, 2.609, 20.972], [7.184, 9.181, 19.002], [8.881, 5.475, 24.235], [1.715, 7.753, 19.014], [7.13, 7.867, 20.967], [5.387, 0.213, 24.249], [1.888, 1.471, 22.669], [0.248, 3.726, 19.234], [8.884, 9.252, 22.843], [1.887, 0.213, 24.246], [7.74, 1.778, 14.668], [1.943, 1.198, 20.547], [3.609, 9.097, 19.192], [5.433, 7.786, 18.956], [3.348, 2.919, 13.244], [9.24, 9.73, 15.199], [7.173, 9.491, 17.132], [5.234, 10.342, 18.889], [1.582, 9.242, 11.069], [8.468, 2.215, 11.857], [2.226, 2.92, 15.574], [3.719, 4.073, 17.16], [5.791, 3.526, 14.223], [5.27, 6.213, 16.606], [1.368, 6.445, 16.754], [3.512, 8.599, 17.087], [1.802, 4.545, 11.722], [6.88, 0.018, 10.644], [5.798, 1.027, 16.613]]}, "structure_after_r2SCAN": {"cell_angstrom": [10.5, 10.5, 30.0], "elements": "Si O Si Si Si O O Si O O Si O O O O O Si O Si O O O O Si O Si Si O O O O Si O O O Si Si Si O O O Si Si Si Si O Si O O O O O O Si O O Si O O O O O O O O O Si O O Si O O Hf Hf O O O O Hf O Hf O O O O O O O Hf O O O O Hf Hf O O O Hf Hf O O Hf Hf O O O Hf O O O O O O O Hf Hf O Hf O O O O O O O O Hf O Hf O Hf Hf O O Hf O Hf O Hf O Hf Hf O O Cs O O Cs Ba Ba O O Ba Ba O Ba O Ba", "tags": "000101000001100001110101011000110100001110110110101011000011010011101011212221211122111211212222122122212211221122212211112211121211211221221111111111111111111", "positions_angstrom": [[4.517, 4.554, 6.314], [3.075, 4.313, 7.008], [4.161, 9.939, 6.332], [7.734, 7.234, 12.304], [8.043, 7.101, 6.397], [4.224, 0.592, 10.354], [4.951, 3.144, 5.658], [3.866, 0.668, 8.812], [1.1, 3.578, 8.675], [8.564, 9.489, 8.763], [5.426, 1.963, 6.675], [9.058, 6.677, 13.089], [6.961, 8.227, 13.384], [9.339, 2.092, 8.403], [1.422, 2.11, 6.567], [8.844, 5.83, 5.801], [1.598, 0.598, 7.148], [7.102, 3.798, 10.422], [5.487, 0.377, 11.352], [8.052, 8.097, 10.976], [9.036, 8.365, 6.459], [4.844, 4.293, 11.707], [6.899, 2.22, 7.241], [8.696, 4.672, 16.737], [2.257, 0.732, 8.626], [6.163, 4.944, 10.906], [8.292, 9.609, 10.378], [7.51, 6.721, 7.895], [4.508, 1.939, 8.029], [8.569, 0.456, 6.506], [2.979, 5.826, 14.648], [9.344, 5.341, 14.002], [5.689, 4.797, 7.421], [6.807, 5.984, 11.995], [2.621, 10.382, 6.112], [6.006, 6.187, 8.194], [9.541, 4.578, 6.516], [8.461, 1.982, 7.022], [9.413, 10.365, 11.181], [5.628, 5.984, 9.738], [8.19, 4.204, 13.708], [9.264, 9.726, 7.296], [4.794, 3.067, 12.796], [2.938, 6.972, 13.529], [1.624, 3.633, 7.122], [2.41, 8.4, 14.281], [3.28, 9.235, 15.419], [5.227, 0.574, 5.86], [2.115, 6.766, 12.202], [0.638, 4.596, 6.257], [7.363, 3.842, 16.163], [5.017, 7.252, 7.473], [2.956, 0.279, 15.557], [5.371, 8.576, 13.43], [9.304, 4.631, 8.15], [4.519, 5.859, 5.324], [5.155, 7.275, 5.846], [0.322, 10.137, 7.34], [4.537, 7.24, 13.17], [5.021, 9.679, 12.304], [6.736, 7.377, 5.462], [8.17, 5.153, 18.181], [4.384, 8.617, 5.425], [4.37, 9.854, 7.971], [0.287, 4.719, 13.901], [10.052, 3.556, 10.605], [7.249, 3.224, 14.619], [8.979, 3.137, 6.0], [4.883, 9.151, 14.86], [10.008, 3.449, 9.035], [5.638, 1.756, 12.186], [10.102, 3.893, 16.894], [3.424, 2.614, 22.816], [1.653, 6.188, 20.186], [8.667, 1.203, 22.331], [3.426, 1.241, 24.29], [1.677, 3.732, 22.514], [1.627, 10.039, 18.669], [-0.075, 2.617, 22.811], [6.888, 2.351, 20.711], [5.132, 0.931, 20.19], [6.985, 5.074, 20.493], [5.172, 1.203, 22.33], [3.422, 6.501, 24.261], [8.642, 2.568, 18.805], [-0.109, 7.585, 20.703], [6.943, -0.102, 20.187], [1.679, 8.988, 22.502], [5.197, 6.273, 20.175], [3.411, -0.21, 20.449], [6.924, 4.062, 24.335], [1.69, 2.299, 18.615], [3.421, 4.059, 24.336], [-0.073, 7.871, 22.782], [5.172, 5.21, 23.9], [8.673, 3.728, 22.519], [5.27, 4.858, 18.633], [3.43, 9.297, 24.32], [8.677, -0.053, 23.908], [-0.07, 8.977, 19.196], [5.172, 3.729, 22.524], [-0.074, 4.062, 24.329], [6.927, 7.868, 22.786], [3.467, 3.666, 18.816], [-0.076, 6.501, 24.254], [5.17, 6.456, 22.308], [3.441, 2.339, 20.585], [8.602, 6.356, 20.17], [5.182, 8.986, 22.505], [1.676, 6.461, 22.304], [-0.05, -0.151, 20.636], [3.437, 5.121, 20.322], [6.922, 1.243, 24.292], [-0.072, 9.299, 24.32], [-0.074, 1.242, 24.281], [8.695, 1.005, 20.185], [3.428, 7.869, 22.784], [6.922, 6.502, 24.263], [6.866, 3.618, 19.141], [3.41, 7.612, 20.56], [5.286, 2.317, 18.655], [10.253, 5.099, 20.161], [8.668, 6.458, 22.305], [6.931, 9.298, 24.326], [8.991, 5.829, 15.586], [1.668, 4.831, 18.606], [8.943, 10.245, 18.596], [1.676, 5.21, 23.893], [8.767, 7.713, 18.671], [6.922, 2.615, 22.817], [-0.012, 2.353, 20.634], [6.95, 8.95, 18.676], [8.674, 5.209, 23.895], [1.515, 7.526, 18.695], [6.927, 7.613, 20.612], [5.179, -0.053, 23.909], [1.68, 1.205, 22.329], [0.068, 3.509, 18.941], [8.677, 8.986, 22.503], [1.68, -0.053, 23.906], [7.66, 1.709, 14.544], [1.735, 0.956, 20.207], [3.396, 8.862, 18.884], [5.226, 7.561, 18.611], [3.282, 2.745, 13.121], [9.17, 9.659, 15.27], [6.967, 9.336, 16.822], [5.003, 10.123, 18.558], [1.588, 9.384, 11.217], [8.408, 2.15, 11.775], [1.954, 2.687, 15.38], [3.516, 3.869, 16.839], [5.691, 3.475, 14.144], [5.086, 5.917, 16.237], [1.283, 6.237, 16.428], [3.247, 8.361, 16.779], [1.802, 4.415, 11.611], [6.855, -0.013, 10.579], [5.576, 0.883, 16.333]]}, "run_times": ["melt and quench of 2 cells with the learned potential PET-MAD, 64 runs (159 atoms): 1,975 to 6,452 s each on 4 vCPUs (AMD EPYC, Intel Xeon).", "r²SCAN relaxation, 127 runs (159 atoms): 155 to 1,009 s each on 16 vCPUs (AMD EPYC, Intel Xeon).", "HSE06 single point, 4 runs (159 atoms): 439 to 896 s each on 16 vCPUs (AMD EPYC, Intel Xeon).", "r²SCAN relaxation (159 atoms): 468 s on 16 vCPUs (AMD EPYC)."]}